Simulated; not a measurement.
{"formula": "CuGaP2Cl4", "space_group": "Ccce", "property": "effective masses", "method": {"name": "r²SCAN+rVV10 without spin–orbit coupling or phonons, as the bare bands' conductivity masses, averaged over each edge's carriers at 300 K", "program": "The DFT code and BoltzTraP2 26.3.1"}, "notes": ["The layers lie in the ab plane.", "A carrier's mass is the harmonic mean over directions.", "The distance to the next band is the least at one k-point, among the states within 0.1 eV of the edge.", "A density-of-states mass gives the effective density of states at 300 K, and can lie under the conductivity mass where a band isn't parabolic.", "Values are capped at 50 mₑ. A heavier mass is only rough, and the interpolation's noise can make it far too light.", "Coordinates of k are in the reciprocal axes of the conventional cell.", "The remaining notes are on the crystal's structure and ground state.", "r²SCAN binds monovalent Cu in halides too weakly against divalent Cu and the metal, by 0.3 to 0.5 eV for each Cu atom in our tests against measurement. So it makes the real CuCl, CuBr and CuI unstable, and halides with less Cu too stable.", "r²SCAN+rVV10 puts Cu's and Ag's filled d levels too high, so such a compound's gap is typically 1 to 2 eV too narrow, and can close."], "caution": "Some of these results are doubtful; see the notes after them.", "values": {"electron_mass_mₑ": 7.9, "electron_masses_by_direction_mₑ": {"along c": 4.7, "along b": 8.5, "along a": 19}, "electron_mass_within_layers_mₑ": 12, "electron_density_of_states_mass_mₑ": 8.9, "effective_density_of_conduction_states_at_300_K_per_cm3": 6.6e+20, "conduction_bottom_at": "near k = (0.45, 0, 0)", "distance_to_the_next_conduction_band_eV": 0.0, "hole_mass_mₑ": 39, "hole_masses_by_direction_mₑ": {"along a": 30, "along c": 37, "along b": "over 50"}, "hole_mass_within_layers_mₑ": 40, "hole_density_of_states_mass_mₑ": 16, "effective_density_of_valence_states_at_300_K_per_cm3": 1.6e+21, "valence_top_at": "Γ", "distance_to_the_next_valence_band_eV": 0.0}, "structure": {"origin_choice": 2, "cell": {"a": 10.989, "b": 11.326, "c": 12.477}, "sites": [["Cu", "8f", 0, 0.0205, 0.25], ["Ga", "8h", 0.25, 0, 0.0672], ["P", "16i", 0.0768, 0.1887, 0.3181], ["Cl", "16i", 0.1358, 0.1136, 0.9729], ["Cl", "16i", 0.1378, 0.1108, 0.677]], "relaxed_in": "r²SCAN+rVV10", "starting_structure": "a measured one from the Crystallography Open Database"}, "ground_state": {"method": "r²SCAN+rVV10", "program": "dft", "energy_above_hull_meV_per_atom": 9, "magnetic_order": "none"}, "notes_on_the_results": {"notes": ["Holes, whose edge lies at Γ: 29.9 mₑ along a, 36.6 along c and 61 along b, with a harmonic mean of 38.8. Within the layers the mass runs from 29.9 mₑ along a to 61 along b, with a harmonic mean of 40.0, or 37.4 with the heavier counted as 50. Their density-of-states mass, with all bands and valleys, is 16.1 mₑ. At the edge's own wavevector, the next band lies 0.03 eV lower. Among the states within 0.1 eV of the edge, that vertical distance falls to zero."], "on_the_method": {"known_error": "We have no test on bands as narrow as its electrons' and holes', whose masses depend strongly on the functional, and whose real carriers often hop as small polarons."}}, "run_times": {"this_property": ["r²SCAN+rVV10 single point with band energies, 5 runs (32 atoms, 16 k-points): from 14 s (bands at 18 k-points) to 2.2 min (bands at 320 k-points) on 16 vCPUs (AMD EPYC), summing to 6.0 min.", "r²SCAN+rVV10 single point with band energies (32 atoms, 16 k-points, bands at 1 k-point): 21 s on 4 vCPUs (AMD EPYC).", "BoltzTraP2, band interpolation and Boltzmann transport (32 atoms, 11 bands, 239 irreducible k-points): 5 s on 4 vCPUs (AMD EPYC).", "Together these used 98 vCPU-minutes."]}}